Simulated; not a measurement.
{"formula": "CuN3", "space_group": "I4_1/amd", "property": "relaxed structure and ground state", "method": {"name": "BEEF-vdW", "program": "VASP 6.6.1", "in_general": "The crystal is relaxed with density functional theory in VASP, a plane-wave PAW code, using BEEF-vdW, a nonlocal van der Waals functional that was trained on molecules, solids and surfaces, with spin. DFT starts from a learned potential's guess (PET-MAD or PET-OMat) where that lies near the starting structure, and from the starting structure too where the guess goes far. A few collinear magnetic orders are tried wherever a moment survives, and the relaxation keeps the starting symmetry unless such an order lowers it. All this is at 0 K, for perfectly ordered crystals, without zero-point energy, spin–orbit coupling or a Hubbard U. VASP gives the energies, forces and stresses, and our own optimiser moves the atoms and the cell, with the stress corrected for the finite cutoff."}, "structure": {"origin_choice": 2, "cell": {"a": 10.238, "c": 5.81}, "sites": [["Cu", "8c", 0, 0, 0], ["N", "8d", 0, 0, 0.5], ["N", "16h", 0, 0.0382, 0.6908]], "relaxed_in": "BEEF-vdW", "starting_structure": "a measured one from the Crystallography Open Database", "before_relaxation": {"space_group": "I4_1/a", "origin_choice": 2, "cell": {"a": 8.653, "c": 5.594}, "sites": [["Cu", "8c", 0, 0, 0], ["N", "8d", 0, 0, 0.5], ["N", "16f", 0.077, 0.077, 0.375]]}}, "values": {"volume_Å3_per_atom": 19.03, "density_g_per_cm3": 2.3, "formation_energy_eV_per_atom": 0.608, "band_gap_eV": 2.22, "least_direct_gap_eV": 2.22, "magnetic_order": "none"}, "measured": ["The calculation began from the structure of COD 2310148 (Wilsdorf, Acta Crystallographica, 1948, doi:10.1107/S0365110X48000314)."], "notes_on_the_results": {"notes": ["Relaxed CuN₃: space group I4_1/amd, 16 atoms in the primitive cell, 19.03 Å³ per atom, 2.30 g/cm³", "The crystal began in space group I4_1/a with 16 atoms in the primitive cell, and ended within 0.03 Å of this higher symmetry.", "Neighbours: Cu has 2 N at 1.84 Å (180° apart). N1 has 2 N at 1.18 Å (180° apart). N2 has 1 N at 1.18 Å and 1 Cu at 1.84 Å (N–N–Cu 148°). The shortest Cu–Cu distance is 3.90 Å.", "The strongest bonds, judged by their lengths, form chains, and the shortest contact between those is Cu–N at 3.37 Å.", "DFT ends in this structure both from the starting structure and from a learned potential's guess.", "Formation energy: 0.608 eV per atom, from fcc Cu (space group Fm-3m) and N₂ molecules.", "Magnetism: no moments survive from a start with parallel spins.", "Band gap (BEEF-vdW): 2.22 eV, direct, at Γ."]}, "run_times": {"this_calculation": ["The learned potential PET-MAD, first guess at the structure, which DFT may not use (16 atoms): 13 s on 4 vCPUs (Intel Xeon).", "VASP, BEEF-vdW single point, 2 runs (16 atoms, 32 k-points, spin-polarised, light settings): 45 to 53 s each on 32 vCPUs.", "The learned potential PET-OMat, finite-difference Hessian to precondition DFT's relaxation, 5 runs (16 atoms): 9 to 10 s each on 4 vCPUs (AMD EPYC), summing to 48 s.", "VASP, BEEF-vdW relaxation, 4 runs (16 atoms): from 2.0 min (24 k-points, 5 steps) to 14 min (32 k-points, 15 steps) on 32 vCPUs, summing to 23 min.", "VASP, BEEF-vdW relaxation, unconverged (16 atoms, 3×3×3 k-mesh, 26 steps): 11 min on 32 vCPUs (AMD EPYC).", "VASP, BEEF-vdW single point with band energies (16 atoms, 32 k-points, bands at 40 k-points): 88 s on 32 vCPUs (Intel Xeon).", "Together these used 20 vCPU-hours."]}}